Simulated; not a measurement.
{"title": "H₂O forming from OH and a neighbouring OH, on bare bixbyite In₂O₃(111) (after 2 HF)", "sort": "an anion's removal by a neighbour's proton", "process": "chemical etching, by neutral molecules or atoms in a vacuum, with no ions, light or solvent", "equation": "*OH + *OH → *O + H₂O(g)", "notation": "A star marks an atom that is bound to the rest of the solid, a dot a dangling bond, and (g) one molecule or atom in the gas.", "surface": "bare bixbyite In₂O₃(111). The surface had already been through *In + *O + HF(g) → *In–F + *O–H. Then came *In + *O + HF(g) → *In–F + *O–H. Each earlier step gave the lowest such product that a search found, whatever its barrier. Their halogens were then tried in other places nearby, which gave no form over 0.1 eV lower.", "series": [{"series": "An anion takes a neighbour's proton and leaves (the earlier steps: 2 × HF)", "what_changes": "the surface and its site", "here": "bare bixbyite In₂O₃(111); OH"}], "method": {"slab": "The slab was cut from the bulk crystal, with 3 trilayers, of which the lowest is held. Its back is bare and relaxed. For this record DFT relaxed all but the 40 held atoms of the slab's 124 (In₄₈H₂O₇₂F₂), in a periodic cell of 14.32 by 14.32 Å at 120° (1.78 nm²) that is 22.5 Å high. The cell's sides and the held atoms' places were set beforehand, with our DFT code, another plane-wave PAW code.", "dft": "Plane-wave PAW DFT in VASP 6.6.1, with a cutoff of 500 eV, the Γ point alone, Gaussian smearing of 0.01 eV and a dipole correction. Each gas is one molecule in a box, at the same cutoff. The PAW datasets are VASP's F_GW_new, H_GW, In_d and O_GW_new, whose projectors are applied in real space on slabs. Structures were converged on r²SCAN+rVV10's own forces, to 0.03 eV/Å unless a doubt says otherwise, by our optimiser, in which a learned potential only chooses the next point. Each energy is then a single point from a fresh start, with its total moment held at a whole number. Where a closed shell on a slab had orbitals that polarise easily, or a narrow gap, a start with opposed moments was tried too, and a triplet if that won, if the gap was narrow or, in r²SCAN+rVV10, if one atom had filled and empty levels close together. A molecule with a small gap was tried at other total moments. Other methods began from r²SCAN+rVV10's moments, and on a slab kept an open shell's total. The lowest state is given, and that search can miss a lower one. The values in HSE06-D3(BJ), rev-vdW-DF2 and RPBE are such single points on r²SCAN+rVV10's structures, and not those methods' own minima or saddles. RPBE has no dispersion term, so can put a state that dispersion binds, as it does a large adsorbed molecule, far too high. Short launches in RPBE start each run, seed its spins, and print the charges of r²SCAN+rVV10's orbitals, which they then hold still. Their energies and forces, of which VASP can warn, aren't used. HSE06's exact exchange is on VASP's coarser grid (PRECFOCK = Fast), which by an estimate puts about 1% of such cases off by 0.02 to 0.05 eV, or over 10% of a small value.", "search": "Paths were searched with the potential PET-MAD (PET-MAD-S 1.6, learned from r²SCAN without spin), with D3(BJ) added. From 2 choices of reacting atoms it relaxed 96 poses with the bonds half made, tried to climb from 3 of them to saddles, and drove the bonds from 10 other starts, and found 12 paths, repeats included. 6 of the lowest paths were then tried in DFT. The record gives the lowest, preferring those without side reactions. Each saddle has a negative curvature in DFT, and was followed down on both sides. A lower path, or another reaction altogether, may exist. Beside those counts, a second search from 23 new starts, with another learned potential, offered DFT two further paths. The path that is given came from it. The lowest product was also sought by a second search, from new starts.", "zero_point_terms": "They are harmonic, from the vibrations of 20 atoms at and around the reacting bonds, with all the others held. DFT's are from central differences of 0.03 Å, which soften the turning of an X–H, so that a free H₂'s or HF's reads up to about 200i cm⁻¹. "}, "known_errors": ["This sort of step hasn't been checked against measurements. Where 17 saddles from the same search were set against experiments, mostly for small molecules on silicon and metals, r²SCAN+rVV10's energy from the gas was off by 0.38 eV on average (70% of their mean size), and too low in 16. These checks, and any counts of repeated searches, are from calculations in our DFT code, another code. The quickest 26 of 28 steps that were searched afresh in both codes had the same sort of outcome, though in one a search found only a part of the path. Their r²SCAN+rVV10 barriers and other energies differed by a mean 0.018 eV (under 2%), and by at most 0.05 eV but for two reaction energies (0.13 and 0.28 eV), whose searches probably found different products. The other 2 weren't compared.", "In a random 44 steps with a whole barrier, a harder search from another seed moved that by a mean 0.04 eV (3%), and lowered no highest saddle by over 0.05 eV, but in two it found only a barrier 0.3 or 0.5 eV (5 or 48%) higher. Of eight with a partial or stray path, it lowered one by 1.05 eV (75% of those barriers' mean). Of 11 with no barrier, it gave a saddle in one. ", "Energies are electronic ones, extrapolated to no smearing, with no zero-point, thermal or entropy terms and no spin–orbit coupling. They hold for this slab and coverage, and the slab's size wasn't varied for this case.", "A surface that earlier steps prepared may not be in its lowest form. "], "reacting_bonds": {"mechanism_searched": "A proton moves from OH to OH, which leaves as H₂O.", "site_and_mechanism": "directly", "bonds_to_form": ["O118–H124"], "bonds_to_break": ["O119–H124"], "bonds_free_to_break_or_stay": ["O118–In95", "O118–In100", "O118–In103"]}, "outcome": "One saddle was found on the path. The step's largest rise is from the surface before the step to the products apart. The path's end is barely a minimum, and would hardly last.", "values": [{"quantity": "barrier", "definition": "The energy of the saddle less that of the surface before the step.", "eV": {"r²SCAN+rVV10": 1.52, "HSE06-D3(BJ)": 1.51, "rev-vdW-DF2": 1.37, "RPBE": 1.38}, "agreement": "The slab's 3 methods with dispersion span 0.15 eV, or 10% of r²SCAN+rVV10's value.", "zero_point_term_to_add_eV": {"r²SCAN+rVV10": -0.08}}, {"quantity": "reverse barrier", "definition": "The energy of the saddle less that of the path's end.", "eV": {"r²SCAN+rVV10": 0.01, "HSE06-D3(BJ)": 0.03, "rev-vdW-DF2": 0.03, "RPBE": 0.06}, "agreement": "The slab's 3 methods with dispersion span 0.02 eV.", "zero_point_term_to_add_eV": {"r²SCAN+rVV10": -0.07}}, {"quantity": "largest rise", "definition": "Each method's own largest rise from one state to a later one, between the reactants and the products, among the states that it calculated. In r²SCAN+rVV10 it's from the surface before the step to the products apart. In r²SCAN+rVV10 its surface after the step lies 0.94 eV above the lowest product found, so a better way to the gas may need up to that much less.", "eV": {"r²SCAN+rVV10": 2.84, "HSE06-D3(BJ)": 2.67, "rev-vdW-DF2": 2.49, "RPBE": 1.99}, "agreement": "The slab's 3 methods with dispersion span 0.35 eV, or 12% of r²SCAN+rVV10's value.", "zero_point_term_to_add_eV": {"r²SCAN+rVV10": -0.09}}, {"quantity": "reaction energy", "definition": "The energy of the products apart less that of the surface before the step. It's negative where the step releases energy. The surface after was relaxed from this path's end, and may not be in its lowest form.", "eV": {"r²SCAN+rVV10": 2.84, "HSE06-D3(BJ)": 2.67, "rev-vdW-DF2": 2.49, "RPBE": 1.99}, "agreement": "The slab's 3 methods with dispersion agree on the sign, and span 0.35 eV, or 12% of r²SCAN+rVV10's value. RPBE, without dispersion, has the same sign as r²SCAN+rVV10.", "zero_point_term_to_add_eV": {"r²SCAN+rVV10": -0.09}}, {"quantity": "reaction energy to the lowest product found", "definition": "The same equation's energy, to the lowest product of a separate search over sites and conformers, which a learned potential proposed and DFT relaxed. No path to that product was calculated. This case's series take this value. Its route or site: directly. In it In95 is bonded to O114, O117, O82, O85, O72 and F121; In100 is bonded to O119, O120, O81, O83, O82 and F121; In103 is bonded to O88, O85, O115, F123, O83 and F121; O119 is bonded to In105, In100 and In98. The lowest product also has In95–F121, In99–F123, In100–F121 and In103–F123 formed, and In99–F121, In102–F123 and In105–F123 parted, which its energy includes.", "eV": {"r²SCAN+rVV10": 1.9, "HSE06-D3(BJ)": 1.76, "rev-vdW-DF2": 1.64, "RPBE": 1.19}, "agreement": "The slab's 3 methods with dispersion agree on the sign, and span 0.26 eV, or 14% of r²SCAN+rVV10's value. RPBE, without dispersion, has the same sign as r²SCAN+rVV10."}, {"quantity": "reaction energy before anything leaves", "definition": "The energy of the path's end less that of the surface before the step.", "eV": {"r²SCAN+rVV10": 1.5, "HSE06-D3(BJ)": 1.48, "rev-vdW-DF2": 1.35, "RPBE": 1.32}, "agreement": "The slab's 3 methods with dispersion agree on the sign, and span 0.15 eV, or 10% of r²SCAN+rVV10's value. RPBE, without dispersion, has the same sign as r²SCAN+rVV10.", "zero_point_term_to_add_eV": {"r²SCAN+rVV10": -0.01}}, {"quantity": "desorption energy of what leaves", "definition": "The energy of the products apart less that of the path's end. It includes the surface's relaxation afterwards, and no barrier to it was searched for. In r²SCAN+rVV10 its surface after the step lies 0.94 eV above the lowest product found, so a better way to the gas may need up to that much less.", "eV": {"r²SCAN+rVV10": 1.34, "HSE06-D3(BJ)": 1.19, "rev-vdW-DF2": 1.15, "RPBE": 0.67}, "agreement": "The slab's 3 methods with dispersion agree on the sign, and span 0.19 eV, or 14% of r²SCAN+rVV10's value. RPBE, without dispersion, has the same sign as r²SCAN+rVV10.", "zero_point_term_to_add_eV": {"r²SCAN+rVV10": -0.08}}], "rate_constants": {"about": "log₁₀ of rates in s⁻¹ over one saddle at one site, by harmonic transition-state theory. Each takes its method's energies, and r²SCAN+rVV10's quantum vibrations of the atoms that the zero-point terms cover, with those under 50 cm⁻¹ raised to that. The spread is that of the methods with dispersion. It isn't the whole error, since tunnelling, other paths, anharmonic motion and the other atoms' entropy are left out. None is given where a barrier is too low for the theory, or from a molecule that the method binds by under 3kT. They haven't been checked against measurements, and aren't rates of growth or etching.", "tables": [{"of": "From the surface before the step over the saddle. The products lie above this saddle, so the whole step can be far slower.", "rates": [{"celsius": 25, "log10_per_second": {"r²SCAN+rVV10": -11.4, "HSE06-D3(BJ)": -11.3, "rev-vdW-DF2": -9.0, "RPBE": -9.1}, "spread_in_decades": 2.4}, {"celsius": 250, "log10_per_second": {"r²SCAN+rVV10": -0.9, "HSE06-D3(BJ)": -0.9, "rev-vdW-DF2": 0.4, "RPBE": 0.4}, "spread_in_decades": 1.3}, {"celsius": 600, "log10_per_second": {"r²SCAN+rVV10": 4.6, "HSE06-D3(BJ)": 4.6, "rev-vdW-DF2": 5.4, "RPBE": 5.4}, "spread_in_decades": 0.8}]}]}, "states": {"about": "All of these are r²SCAN+rVV10's, unless a key names another method. An atom's number is its place in the cell, and a bonded neighbour is any atom within about 1.3 times the sum of the covalent radii, which at a saddle can be a mere contact. Energies count from the surface before the step, with any arriving gas far away. An imaginary wavenumber is from DFT's curvature along a direction that the optimiser's model gave, so its size is roughly a lower limit. Stiff vibrations are the harmonic ones above 1300 cm⁻¹, of the atoms around the reacting bonds alone. A slab's gap and edges are those of the whole thin slab at its k-points, surface states and underside included, so they aren't the material's own. Where a molecule has no bound empty level, its LUMO is a state of its box. The dipole is the whole cell's, and is positive where its positive end is on top. Bader's charges are from VASP's smooth valence density, in basins that critic2 found, and in tests lay up to 0.23 e from those of our DFT code (about 6% of Si's, and 10% of H's). ", "in_order": [{"state": "the surface before the step", "is": "a minimum", "energy_eV": 0.0, "lengths_Å": {"O118–H124": 3.55, "O119–H124": 0.97, "O118–In95": 2.42, "O118–In100": 2.31, "O118–In103": 2.28}, "stiff_vibrations_per_cm": [3778, 3781], "bonded_neighbours_Å": {"In95": "O117 2.12, O114 2.13, O85 2.21, O82 2.22, O72 2.24, O118 2.42", "In100": "O120 2.13, O81 2.15, O83 2.16, O82 2.18, O119 2.29, O118 2.31", "In103": "O88 2.11, O85 2.14, O115 2.16, O118 2.28, O83 2.29, F121 2.21", "O118": "H122 0.97, In103 2.28, In100 2.31, In95 2.42", "O119": "H124 0.97, In100 2.29, In105 2.32, In98 2.36", "H124": "O119 0.97"}, "bader_charges_e": {"In95": 1.92, "In100": 1.94, "In103": 1.97, "O118": -1.32, "O119": -1.32, "H124": 0.65}, "gap_eV": {"r²SCAN+rVV10": 1.38, "HSE06-D3(BJ)": 2.35}, "band_edges_from_the_vacuum_eV": {"r²SCAN+rVV10": {"highest_filled": -6.28, "lowest_empty": -4.9}, "HSE06-D3(BJ)": {"highest_filled": -6.97, "lowest_empty": -4.62}}, "dipole_e_Å": 0.2}, {"state": "the path's start", "is": "a minimum", "energy_eV": 0.0, "lengths_Å": {"O118–H124": 3.56, "O119–H124": 0.96, "O118–In95": 2.42, "O118–In100": 2.31, "O118–In103": 2.29}}, {"state": "the saddle", "is": "a saddle", "energy_eV": 1.52, "lengths_Å": {"O118–H124": 1.11, "O119–H124": 1.42, "O118–In95": 3.84, "O118–In100": 2.5, "O118–In103": 2.39}, "angles_deg": {"O119–H124–O118": 153, "In95–O118–H124": 136, "In100–O118–H124": 67, "In103–O118–H124": 113}, "imaginary_wavenumber_per_cm": 385, "stiff_vibrations_per_cm": [1410, 1740, 3783], "bonded_neighbours_Å": {"In95": "O117 2.09, O114 2.10, O72 2.16, O85 2.17, O82 2.21", "In100": "O81 2.11, O120 2.13, O83 2.17, O82 2.18, O119 2.20, O118 2.50", "In103": "O88 2.10, O115 2.14, O85 2.15, O83 2.23, O118 2.39, F121 2.20", "O118": "H122 0.96, H124 1.11, In103 2.39, In100 2.50", "O119": "In98 2.19, In100 2.20, In105 2.29", "H124": "O118 1.11"}, "bader_charges_e": {"In95": 1.87, "In100": 1.9, "In103": 1.98, "O118": -1.32, "O119": -1.26, "H124": 0.65}, "gap_eV": {"r²SCAN+rVV10": 1.38, "HSE06-D3(BJ)": 2.35}, "dipole_e_Å": 0.01}, {"state": "the path's end", "is": "a minimum", "energy_eV": 1.5, "lengths_Å": {"O118–H124": 1.02, "O119–H124": 1.71, "O118–In95": 3.8, "O118–In100": 2.62, "O118–In103": 2.41}, "stiff_vibrations_per_cm": [1613, 2780, 3785], "bonded_neighbours_Å": {"In95": "O117 2.09, O114 2.10, O72 2.16, O85 2.18, O82 2.21", "In100": "O81 2.11, O120 2.13, O119 2.17, O83 2.17, O82 2.19", "In103": "O88 2.08, O115 2.13, O85 2.14, O83 2.22, O118 2.41, F121 2.20", "O118": "H122 0.96, H124 1.02, In103 2.41", "O119": "In100 2.17, In98 2.18, In105 2.25", "H124": "O118 1.02"}, "bader_charges_e": {"In95": 1.87, "In100": 1.89, "In103": 1.97, "O118": -1.34, "O119": -1.25, "H124": 0.68}, "gap_eV": {"r²SCAN+rVV10": 1.37, "HSE06-D3(BJ)": 2.34}, "dipole_e_Å": 0.08}, {"state": "the surface after the step", "is": "a minimum", "bonded_neighbours_Å": {"In95": "O117 2.09, O114 2.10, O72 2.15, O85 2.19, O82 2.21", "In100": "O81 2.10, O119 2.12, O120 2.12, O83 2.17, O82 2.23", "In103": "O88 2.05, O115 2.12, O85 2.12, O83 2.19, F121 2.19", "O119": "In100 2.12, In98 2.15, In105 2.17"}, "bader_charges_e": {"In95": 1.86, "In100": 1.84, "In103": 1.9, "O119": -1.21}, "gap_eV": {"r²SCAN+rVV10": 1.35, "HSE06-D3(BJ)": 2.31}, "band_edges_from_the_vacuum_eV": {"r²SCAN+rVV10": {"highest_filled": -6.74, "lowest_empty": -5.4}, "HSE06-D3(BJ)": {"highest_filled": -7.44, "lowest_empty": -5.13}}, "dipole_e_Å": -0.26}, {"state": "the leaving gas", "is": "a molecule of H₂O", "lengths_Å": {"O118–H124": 0.96}, "stiff_vibrations_per_cm": [1637, 3782, 3885], "bonded_neighbours_Å": {"O118": "H124 0.96, H122 0.96", "H124": "O118 0.96"}, "bader_charges_e": {"O118": -1.23, "H124": 0.61}, "homo_lumo_gap_eV": {"r²SCAN+rVV10": 7.2, "HSE06-D3(BJ)": 7.96}}]}, "structures": {"about": "Positions in Å of the reacting groups and the atoms that hold them, with the vacuum along +z. The minima and saddles are r²SCAN+rVV10's. The slab is periodic in its plane, so two bonded atoms may be printed a cell apart.", "the path's start": "O72 5.18 9.03 10.56; O81 8.78 13.46 11.98; O82 7.06 10.53 11.91; O83 5.53 13.32 12.03; O85 3.60 10.66 12.16; O88 1.94 13.22 12.13; In95 5.33 9.43 12.77; In98 5.51 15.39 12.82; In100 7.21 12.40 13.00; In103 3.67 12.57 13.14; In105 9.07 15.34 13.13; O114 3.79 8.14 13.46; O115 3.71 14.65 13.69; O117 6.91 8.32 13.64; O118 5.42 11.45 14.10; O119 7.20 14.41 14.12; O120 8.82 11.39 13.96; F121 1.93 11.93 14.34; H122 5.47 11.32 15.06; H124 7.12 14.42 15.08", "the saddle": "O72 5.15 9.01 10.52; O81 8.86 13.48 11.91; O82 6.99 10.51 11.94; O83 5.46 13.25 11.98; O85 3.72 10.66 12.32; O88 1.93 13.21 12.12; In95 5.33 9.24 12.66; In98 5.56 15.38 12.86; In100 7.27 12.47 12.87; In103 3.66 12.64 13.15; In105 8.98 15.30 13.23; O114 3.78 8.08 13.47; O115 3.68 14.72 13.63; O117 6.91 8.29 13.63; O118 5.52 12.52 14.65; O119 7.07 14.32 14.03; O120 8.81 11.39 13.89; F121 1.95 11.97 14.36; H122 5.51 12.15 15.54; H124 6.15 13.43 14.64", "the path's end": "O72 5.16 9.01 10.52; O81 8.88 13.48 11.91; O82 6.99 10.53 11.95; O83 5.46 13.24 12.00; O85 3.71 10.66 12.31; O88 1.91 13.21 12.11; In95 5.33 9.24 12.66; In98 5.58 15.38 12.87; In100 7.29 12.49 12.89; In103 3.64 12.64 13.12; In105 8.98 15.30 13.23; O114 3.78 8.09 13.47; O115 3.69 14.71 13.64; O117 6.91 8.29 13.63; O118 5.43 12.43 14.73; O119 7.11 14.33 14.02; O120 8.81 11.40 13.90; F121 1.95 11.96 14.35; H122 5.36 12.08 15.62; H124 5.98 13.29 14.77"}, "run_times": ["search for the lowest product with the learned potential PET-MAD and D3(BJ), 3 runs (122 to 124 atoms): 184 to 343 s each on 16 vCPUs (AMD EPYC, Intel Xeon).", "r²SCAN+rVV10 relaxation in VASP, with the learned potential PET-MAD choosing the steps (120 atoms): 1,173 s on 16 vCPUs (AMD EPYC).", "r²SCAN+rVV10 single point in VASP, after a rough start in RPBE, 16 runs (120 to 124 atoms): 370 to 3,220 s each on 32 vCPUs (AMD EPYC, Intel Xeon).", "r²SCAN+rVV10 relaxation of a molecule in VASP, with the learned potential PET-MAD choosing the steps, 2 runs (2 to 3 atoms): 91 to 112 s each on 8 vCPUs (AMD EPYC, Intel Xeon).", "r²SCAN+rVV10 single point of a molecule in VASP, after a rough start in RPBE, 2 runs (2 to 3 atoms): 94 to 107 s each on 8 vCPUs (AMD EPYC, Intel Xeon).", "r²SCAN+rVV10 relaxation in VASP, with the learned potential PET-MAD choosing the steps, 11 runs (121 to 124 atoms): 566 to 1,158 s each on 32 vCPUs (AMD EPYC, Intel Xeon).", "relaxations with the learned potential PET-MAD and D3(BJ), 3 runs (121 to 124 atoms): 251 to 601 s each on 8 vCPUs (AMD EPYC).", "search for the step's paths with the learned potential PET-MAD and D3(BJ) (124 atoms): 2,344 s on 16 vCPUs (AMD EPYC).", "starts for a second search with the learned potential PET-MAD and D3(BJ) (124 atoms): 231 s on 8 vCPUs (Intel Xeon).", "searches for saddles and their ends with a learned potential, and not DFT (124 atoms): 19 s on one shared H100.", "single points on a second search's paths with the learned potential PET-MAD and D3(BJ) (124 atoms): 44 s on 4 vCPUs (Intel Xeon).", "r²SCAN+rVV10 search for saddles and their ends in VASP, with the learned potential PET-MAD choosing the steps (124 atoms): 9,306 s on 32 vCPUs (AMD EPYC).", "first guesses at the step's saddles with the learned potential PET-MAD and D3(BJ) (124 atoms): 304 s on 16 vCPUs (AMD EPYC).", "relaxations with a learned potential, and not DFT (121 atoms): 9 s on one shared H100.", "checks of the proposed structures with the learned potential PET-MAD and D3(BJ) (124 atoms): 61 s on 8 vCPUs (AMD EPYC).", "rev-vdW-DF2 single point in VASP, after a rough start in RPBE, 5 runs (121 to 124 atoms): 336 to 949 s each on 16 vCPUs (AMD EPYC, Intel Xeon).", "RPBE single point in VASP, after a rough start in RPBE, 5 runs (121 to 124 atoms): 474 to 687 s each on 16 vCPUs (Intel Xeon).", "HSE06-D3(BJ) single point in VASP, after a rough start in RPBE, 5 runs (121 to 124 atoms): 1,286 to 2,724 s each on 32 vCPUs (AMD EPYC, Intel Xeon).", "rev-vdW-DF2 single point of a molecule in VASP, after a rough start in RPBE (3 atoms): 36 s on 8 vCPUs (Intel Xeon).", "RPBE single point of a molecule in VASP, after a rough start in RPBE (3 atoms): 14 s on 8 vCPUs (Intel Xeon).", "HSE06-D3(BJ) single point of a molecule in VASP, after a rough start in RPBE (3 atoms): 23 s on 8 vCPUs (Intel Xeon).", "r²SCAN+rVV10 force constants by finite differences in VASP, 4 runs (121 to 124 atoms): 15,043 to 24,773 s each on 32 vCPUs (AMD EPYC).", "r²SCAN+rVV10 force constants by finite differences in VASP (3 atoms): 367 s on 8 vCPUs (Intel Xeon)."]}